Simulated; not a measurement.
{"property": "hyperfine couplings of a paramagnetic defect, as ESR and ENDOR would see them", "host": "wurtzite AlN", "formula": "AlN", "defect": "Ca on a site of Al next to Li on a site of Al", "symbol": "Ca_Al–Li_Al", "charge": 0, "spin_S": "1/2", "method": "Every coupling is calculated by DFT, and not measured, in the plane-wave PAW program VASP 6.6.1 (a patched build), with the tensors as in Szász, Hornos, Marsman and Gali (Phys. Rev. B 88, 075202). Each is under its method's name: the screened hybrid HSE06; DD-PBE0, an unscreened hybrid with a share of 1/ε∞ = 0.236 of exact exchange (with ε∞ from r²SCAN in our DFT code); the meta-GGA r²SCAN; or the GGA PBEsol. With less exact exchange a trapped carrier tends to spread further. The cell has 160 sites, on r²SCAN's lattice from our DFT code, with the Γ point alone, a cutoff of 435 eV and the PAW files Al_GW, Ca_sv_GW, Li_sv_GW and N. The starting structure and the spin came from an earlier search over sites, shapes and spins, in r²SCAN and HSE06 in our DFT code. HSE06 relaxed it at that spin, aiming at forces under 0.05 eV/Å. Each method was then made self-consistent at that one structure and spin, from HSE06's orbitals. To show the one k-point's error, which is probably smaller in the hybrids, PBEsol was also run on a 2×2×2 Monkhorst–Pack mesh. The contact term includes VASP's perturbative term for the core's polarisation at N, which VASP finds with a GGA's potential in every method. It leaves out the frozen core's polarisation at Al and Ca. The calculation is scalar-relativistic, with no spin–orbit coupling, and so has no g shift and no orbital term. It has no vibrations either. Nuclear spins, moments and abundances are from EasySpin's table, after Stone (IAEA INDC(NDS)-0658 and 0650).", "lab_check": "For nuclei other than transition-metal guests' own, the method passed its check against 73 measured couplings of 45 centres: HSE06's median error in a coupling's size was 7%, with 65 within 30%. DD-PBE0's was 7%, r²SCAN's 10% and PBEsol's 19%. HSE06's median error in 16 measured quadrupole couplings' sizes was 8%, and 58 of 71 centres had the point group of their source's model. Signs weren't checked, and many of the measured values were read from abstracts or from others' tables. Another 8 measured centres have no finished calculation.", "known_error": "In tests in HSE06 on a few centres, the largest coupling of the atom with the most spin changed by up to 7% in a cell twice as large (5 centres, in SiC, AlN, Si₃N₄ and HfO₂), by up to 3% with a higher cutoff and finer grids (9 centres), and by under 1% when relaxed further (10). In the first two of those tests, weaker couplings changed by up to 11% and 6%. All of those were at the Γ point. For five more centres in smaller cells of InGaZnO₄, In₂O₃ and ZnO, three of them at a mean-value point, the higher cutoff and finer grids changed none by over 4%. In narrower gaps the spin reaches further, and the errors are larger: for Se⁺ in Si, in PBEsol, 512 sites on a mesh changed the nearest Si's coupling by about 20%, and a weaker one by over a factor of two. Each PAW file was tested on a few small radicals or free ions, against all-electron X2C in PySCF in the same functional, with the coupling's operator by our own code. Each isotope below has VASP's error in a for the worst test with s-like spin, and for the worst with pure p or d spin, whose a comes from polarisation alone, where there was such a test. Those errors are percentages of the all-electron HSE06 value, and a positive one lies on the side away from zero. With p or d spin, much of r²SCAN's and PBEsol's difference from HSE06 in a is this error in the core's treatment, so b and the atoms' spins compare the functionals more fairly. The field gradients weren't tested in that way. Quadrupole couplings of B, Zn, Ga, Ge and In may be somewhat off. Searching 61 defects again, with three times the random moves, found a lower state at 7 of their 183 stable charges (4%).", "definitions": "Couplings are for H = S·A·I, with the state's whole spin S, and include the sign of the isotope's magnetic moment. The isotropic part a is the contact term. The axial part b is half of the dipolar principal value of largest size, so an axial tensor has a + 2b along its axis and a − b across it. At g = 2, 28.0 MHz splits a line by 1 mT. Vzz is the electric field gradient's principal value of largest size, and η is |Vxx − Vyy|/|Vzz|. In the methods other than HSE06, b and Vzz are from the principal values whose axes lie nearest to HSE06's. An atom's spin is the net spin, in electrons, of all the space that is nearer to it than to any other atom, so a vacancy's is shared among its neighbours. The parts by angular momentum are those within its PAW sphere, which misses much of a diffuse orbital and can take in some of a neighbour's. Places are in Å from the defect's middle. They and the axes are in the Cartesian frame of the primitive cell below. A small v is a vacancy.", "notes": ["The quadrupole coupling of Al may be somewhat too small, through its PAW file.", "The quadrupole coupling of Li may be somewhat too large. "], "structure_in_HSE06": {"in_words": "One Ca lies 0.40 Å from a 4-fold site of Al, with 5 N at 2.21 to 2.89 Å. One Li lies 0.39 Å from a 4-fold site of Al, with 4 N at 1.87 to 2.04 Å. Those two atoms are 2.95 Å apart. Of the host's other atoms, these have drawn together: N–N from 3.11 to 1.39 Å. Of the host's other atoms, these have drawn apart: Al–N from 1.89 to 3.14 Å.", "atoms_as_element_x_y_z_spin": ["Ca -0.90 1.16 -0.16 0.01", "Li 0.90 -1.16 0.16 0.05", "N 2.24 -0.18 -0.69 0.01", "N 0.57 -1.15 2.02 0.01", "N -0.16 -2.42 -0.91 0.40", "N -0.84 -1.20 -0.90 0.41", "N 0.76 2.52 -0.69 0.00", "N -2.65 2.48 -0.67 0.00", "N -0.99 1.50 2.07 0.00"]}, "spin_on_all_atoms_by_element": {"HSE06": {"Al": 0.04, "Ca": 0.01, "Li": 0.05, "N": 0.9}, "DD-PBE0": {"Al": 0.04, "Ca": 0.01, "Li": 0.05, "N": 0.9}, "r²SCAN": {"Al": 0.04, "Ca": 0.01, "Li": 0.04, "N": 0.9}, "PBEsol": {"Al": 0.06, "Ca": 0.01, "Li": 0.05, "N": 0.87}, "PBEsol on the mesh": {"Al": 0.06, "Ca": 0.01, "Li": 0.05, "N": 0.87}}, "isotopes": {"⁷Li": {"I": "3/2", "γ/2π_MHz/T": 16.548, "Q_barn": -0.04, "natural_abundance_percent": 92.41, "tests_on_radicals": {"with s-like spin": {"all_electron_a_in_HSE06_MHz": 385, "VASP's_error_percent": {"HSE06": -5, "r²SCAN": -7, "PBEsol": -4}}}}, "⁴³Ca": {"I": "7/2", "γ/2π_MHz/T": -2.869, "Q_barn": -0.0408, "natural_abundance_percent": 0.135, "tests_on_radicals": {"with s-like spin": {"all_electron_a_in_HSE06_MHz": -299, "VASP's_error_percent": {"HSE06": 2, "r²SCAN": 3, "PBEsol": 3}}, "VASP's_error_in_b_in_HSE06_percent": -3}}, "¹⁴N": {"I": "1", "γ/2π_MHz/T": 3.078, "Q_barn": 0.02044, "natural_abundance_percent": 99.632, "tests_on_radicals": {"with s-like spin": {"all_electron_a_in_HSE06_MHz": 127, "VASP's_error_percent": {"HSE06": 2, "r²SCAN": 13, "PBEsol": 5}}, "with pure p spin": {"all_electron_a_in_HSE06_MHz": 26.2, "VASP's_error_percent": {"HSE06": 6, "r²SCAN": 67, "PBEsol": 22}}, "VASP's_error_in_b_in_HSE06_percent": 3}}, "²⁷Al": {"I": "5/2", "γ/2π_MHz/T": 11.103, "Q_barn": 0.1466, "natural_abundance_percent": 100.0, "tests_on_radicals": {"with s-like spin": {"all_electron_a_in_HSE06_MHz": 640, "VASP's_error_percent": {"HSE06": -1, "r²SCAN": -5, "PBEsol": 0}}, "with pure p spin": {"all_electron_a_in_HSE06_MHz": -118, "VASP's_error_percent": {"HSE06": 4, "r²SCAN": 11, "PBEsol": -4}}, "VASP's_error_in_b_in_HSE06_percent": 0}}}, "about_the_shells": "No symmetry was imposed on the runs. The approximate point group has those of the crystal's operations that keep the nearby atoms within 0.07 Å (0.2 Å in a flexible network, if its bonds match), and the main spins and their couplings within 15%, in HSE06 or on a mesh if one was run. Spins and tensors are averaged over it, since the supercell and its k-point often have less symmetry than the defect. Where they split like nuclei by more than that, the group found is too low. A shell is the nuclei of one element that lie about as far from the defect's middle and whose principal values match within about 5% of the largest, by symmetry or by chance. Its values are their mean, and its place, neighbours and axis are those of one of them. Only the defect's own atoms, those with the most spin and the most strongly coupled are given, and none that lies nearly as close to the defect's image in the next cell. The values are for one frozen structure, whose spin can be gathered on fewer atoms than ESR finds. A real centre that hops or tunnels between like distortions shows their average, and one on another of the host's sites may differ.", "approximate_point_group": "C1", "shells": [{"nucleus": "⁷Li", "count": 1, "role": "the defect's own", "place_Å": "0.90 -1.16 0.16", "from_the_nearest_atom_with_the_most_spin_Å": 2.04, "neighbours": "4 N at 1.87 to 2.04 Å", "spin_on_each_atom": {"HSE06": 0.046, "DD-PBE0": 0.046, "r²SCAN": 0.044, "PBEsol": 0.051, "PBEsol on the mesh": 0.051}, "spin_in_its_sphere_in_HSE06": {"p": 0.004}, "isotropic_a_MHz": {"HSE06": -4.91, "DD-PBE0": -4.71, "PBEsol": -1.31, "PBEsol on the mesh": -1.92}, "axial_b_MHz": {"HSE06": -2.4, "DD-PBE0": -2.4, "r²SCAN": -2.36, "PBEsol": -2.27, "PBEsol on the mesh": -2.28}, "principal_values_in_HSE06_MHz": [-9.72, -3.98, -1.02], "axis_of_b_in_HSE06": "-0.48 -0.28 0.83", "quadrupole_coupling_eQVzz/h_MHz": {"HSE06": 0.41, "DD-PBE0": 0.41, "r²SCAN": 0.4, "PBEsol": 0.38, "PBEsol on the mesh": 0.38}, "η_in_HSE06": 0.9}, {"nucleus": "⁴³Ca", "count": 1, "role": "the defect's own", "place_Å": "-0.90 1.16 -0.16", "from_the_nearest_atom_with_the_most_spin_Å": 2.48, "neighbours": "5 N at 2.21 to 2.89 Å", "spin_on_each_atom": {"HSE06": 0.013, "DD-PBE0": 0.013, "r²SCAN": 0.013, "PBEsol": 0.015, "PBEsol on the mesh": 0.015}, "spin_in_its_sphere_in_HSE06": {"s": 0.002, "p": 0.002, "d": 0.005}, "isotropic_a_MHz": {"HSE06": -5.11, "DD-PBE0": -5.14, "r²SCAN": -4.71, "PBEsol": -4.14, "PBEsol on the mesh": -4.25}, "axial_b_MHz": {"HSE06": -1.5, "DD-PBE0": -1.5, "r²SCAN": -1.59, "PBEsol": -1.65, "PBEsol on the mesh": -1.68}, "principal_values_in_HSE06_MHz": [-8.11, -3.63, -3.6], "axis_of_b_in_HSE06": "-0.35 0.93 0.03", "quadrupole_coupling_eQVzz/h_MHz": {"HSE06": -1.57, "DD-PBE0": -1.58, "r²SCAN": -1.48, "PBEsol": -1.64, "PBEsol on the mesh": -1.61}, "η_in_HSE06": 0.88}, {"nucleus": "¹⁴N", "count": 1, "role": "the one with the most spin in HSE06", "place_Å": "-0.84 -1.20 -0.90", "neighbours": "1 N at 1.39 Å, 2 Al at 1.99 to 2.01 Å, 1 Li at 2.04 Å and 1 Ca at 2.48 Å", "spin_on_each_atom": {"HSE06": 0.407, "DD-PBE0": 0.406, "r²SCAN": 0.401, "PBEsol": 0.372, "PBEsol on the mesh": 0.374}, "spin_in_its_sphere_in_HSE06": {"s": 0.011, "p": 0.274}, "isotropic_a_MHz": {"HSE06": 17.4, "DD-PBE0": 16.8, "r²SCAN": 26.9, "PBEsol": 9.93, "PBEsol on the mesh": 9.88}, "core's_part_of_a_in_HSE06_MHz": -21.1, "axial_b_MHz": {"HSE06": 21.5, "DD-PBE0": 21.5, "r²SCAN": 21.5, "PBEsol": 19.2, "PBEsol on the mesh": 19.3}, "principal_values_in_HSE06_MHz": [60.5, -4.6, -3.7], "axis_of_b_in_HSE06": "0.65 0.41 0.64", "quadrupole_coupling_eQVzz/h_MHz": {"HSE06": -3.89, "DD-PBE0": -3.89, "r²SCAN": -3.91, "PBEsol": -3.65, "PBEsol on the mesh": -3.64}, "η_in_HSE06": 0.91}, {"nucleus": "¹⁴N", "count": 1, "place_Å": "-0.16 -2.42 -0.91", "from_the_nearest_atom_with_the_most_spin_Å": 1.39, "neighbours": "1 N at 1.39 Å, 2 Al at 1.95 to 1.96 Å and 1 Li at 1.96 Å", "spin_on_each_atom": {"HSE06": 0.401, "DD-PBE0": 0.399, "r²SCAN": 0.39, "PBEsol": 0.363, "PBEsol on the mesh": 0.362}, "spin_in_its_sphere_in_HSE06": {"s": 0.01, "p": 0.268}, "isotropic_a_MHz": {"HSE06": 15.3, "DD-PBE0": 14.7, "r²SCAN": 24.3, "PBEsol": 7.88, "PBEsol on the mesh": 7.89}, "core's_part_of_a_in_HSE06_MHz": -20.7, "axial_b_MHz": {"HSE06": 21.2, "DD-PBE0": 21.2, "r²SCAN": 20.9, "PBEsol": 18.6, "PBEsol on the mesh": 18.5}, "principal_values_in_HSE06_MHz": [57.7, -6.28, -5.62], "axis_of_b_in_HSE06": "0.67 0.39 0.64", "quadrupole_coupling_eQVzz/h_MHz": {"HSE06": -4.3, "DD-PBE0": -4.3, "r²SCAN": -4.33, "PBEsol": -4.05, "PBEsol on the mesh": -4.04}, "η_in_HSE06": 0.83}, {"nucleus": "²⁷Al", "count": 1, "place_Å": "0.51 -2.88 -2.69", "from_the_nearest_atom_with_the_most_spin_Å": 2.79, "neighbours": "4 N at 1.84 to 1.96 Å", "spin_on_each_atom": {"HSE06": 0.004, "DD-PBE0": 0.004, "r²SCAN": 0.003, "PBEsol": 0.006, "PBEsol on the mesh": 0.006}, "spin_in_its_sphere_in_HSE06": {"s": -0.001, "d": 0.003}, "isotropic_a_MHz": {"HSE06": -6.28, "DD-PBE0": -6.09, "r²SCAN": -7.34, "PBEsol": -4.6, "PBEsol on the mesh": -4.09}, "axial_b_MHz": {"HSE06": 2.02, "DD-PBE0": 2.03, "r²SCAN": 1.87, "PBEsol": 1.83, "PBEsol on the mesh": 1.9}, "principal_values_in_HSE06_MHz": [-8.59, -8.02, -2.23], "axis_of_b_in_HSE06": "-0.49 0.29 0.82", "quadrupole_coupling_eQVzz/h_MHz": {"HSE06": 11.5, "DD-PBE0": 11.5, "r²SCAN": 11.0, "PBEsol": 11.0, "PBEsol on the mesh": 11.0}, "η_in_HSE06": 0.21}, {"nucleus": "¹⁴N", "count": 1, "place_Å": "-1.02 -3.85 -3.17", "from_the_nearest_atom_with_the_most_spin_Å": 3.49, "neighbours": "4 Al at 1.88 to 1.90 Å", "spin_on_each_atom": {"HSE06": 0.027, "DD-PBE0": 0.027, "r²SCAN": 0.031, "PBEsol": 0.035, "PBEsol on the mesh": 0.036}, "spin_in_its_sphere_in_HSE06": {"s": 0.002, "p": 0.019}, "isotropic_a_MHz": {"HSE06": 5.07, "DD-PBE0": 5.06, "r²SCAN": 5.92, "PBEsol": 4.77, "PBEsol on the mesh": 5.04}, "core's_part_of_a_in_HSE06_MHz": -1.35, "axial_b_MHz": {"HSE06": 1.55, "DD-PBE0": 1.55, "r²SCAN": 1.79, "PBEsol": 1.89, "PBEsol on the mesh": 1.9}, "principal_values_in_HSE06_MHz": [8.17, 3.54, 3.52], "axis_of_b_in_HSE06": "0.33 0.48 0.81", "quadrupole_coupling_eQVzz/h_MHz": {"HSE06": 0.18, "DD-PBE0": 0.18, "r²SCAN": 0.17, "PBEsol": 0.13, "PBEsol on the mesh": 0.14}, "η_in_HSE06": 0.68}, {"nucleus": "¹⁴N", "count": 1, "place_Å": "-2.56 -1.20 -3.17", "from_the_nearest_atom_with_the_most_spin_Å": 2.84, "neighbours": "4 Al at 1.86 to 1.90 Å", "spin_on_each_atom": {"HSE06": 0.025, "DD-PBE0": 0.025, "r²SCAN": 0.028, "PBEsol": 0.032, "PBEsol on the mesh": 0.034}, "spin_in_its_sphere_in_HSE06": {"s": 0.002, "p": 0.017}, "isotropic_a_MHz": {"HSE06": 5.06, "DD-PBE0": 5.05, "r²SCAN": 5.83, "PBEsol": 4.94, "PBEsol on the mesh": 4.78}, "core's_part_of_a_in_HSE06_MHz": -1.2, "axial_b_MHz": {"HSE06": 1.4, "DD-PBE0": 1.4, "r²SCAN": 1.6, "PBEsol": 1.66, "PBEsol on the mesh": 1.79}, "principal_values_in_HSE06_MHz": [7.86, 3.68, 3.65], "axis_of_b_in_HSE06": "0.59 0.04 0.80", "quadrupole_coupling_eQVzz/h_MHz": {"HSE06": 0.2, "DD-PBE0": 0.2, "r²SCAN": 0.19, "PBEsol": 0.15, "PBEsol on the mesh": 0.16}, "η_in_HSE06": 0.47}, {"nucleus": "²⁷Al", "count": 1, "place_Å": "-2.62 -1.37 -0.01", "from_the_nearest_atom_with_the_most_spin_Å": 1.99, "neighbours": "4 N at 1.84 to 1.99 Å", "spin_on_each_atom": {"HSE06": 0.006, "DD-PBE0": 0.006, "r²SCAN": 0.005, "PBEsol": 0.007, "PBEsol on the mesh": 0.007}, "spin_in_its_sphere_in_HSE06": {"p": 0.001, "d": 0.003}, "isotropic_a_MHz": {"HSE06": -4.82, "DD-PBE0": -4.7, "r²SCAN": -6.59, "PBEsol": -3.62, "PBEsol on the mesh": -3.27}, "axial_b_MHz": {"HSE06": 1.88, "DD-PBE0": 1.88, "r²SCAN": 1.73, "PBEsol": 1.75, "PBEsol on the mesh": 1.68}, "principal_values_in_HSE06_MHz": [-7.1, -6.3, -1.06], "axis_of_b_in_HSE06": "0.73 -0.01 -0.69", "quadrupole_coupling_eQVzz/h_MHz": {"HSE06": 9.83, "DD-PBE0": 9.83, "r²SCAN": 9.27, "PBEsol": 9.22, "PBEsol on the mesh": 9.16}, "η_in_HSE06": 0.69}], "agreement_between_methods": {"about": "Each is against HSE06. The overlap is 1 − Σ|s − s′|/Σ(|s| + |s′|) over all atoms, and is 1 where their spins are the same. The counts and the mean are over the shells above that have a principal value of 5 MHz or more in HSE06, and the mean is of the changes' sizes, in the principal value whose axis lies nearest to that of HSE06's largest. DD-PBE0 has nearly HSE06's share of exact exchange in this host, so their agreement is little test.", "DD-PBE0": {"overlap_of_the_atoms'_spins": 1.0, "shells_with_the_same_sign_of_a": "8 of 8", "same_strongest_shell": true, "mean_change_in_the_largest_principal_value_percent": 1}, "r²SCAN": {"overlap_of_the_atoms'_spins": 0.98, "shells_with_the_same_sign_of_a": "7 of 7", "same_strongest_shell": true, "mean_change_in_the_largest_principal_value_percent": 14}, "PBEsol": {"overlap_of_the_atoms'_spins": 0.93, "shells_with_the_same_sign_of_a": "8 of 8", "same_strongest_shell": true, "mean_change_in_the_largest_principal_value_percent": 18}}, "host_crystal": {"space_group": "P6_3mc", "primitive_cell_Å": ["3.1071 0.0000 0.0000", "-1.5536 2.6908 0.0000", "0.0000 0.0000 4.9789"], "supercell_matrix": [[-4, 0, 0], [1, -2, 2], [2, 5, 0]], "nearest_image_Å": 12.4}, "run_times": ["a rough start in PBEsol or PBEsol+U, an HSE06 relaxation, and the couplings in HSE06 and then in the three other methods, and in PBEsol on a mesh, in VASP (160 atoms): 2,809 s on 16 vCPUs (AMD EPYC)."]}